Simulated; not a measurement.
{"formula": "TlC3ON3", "space_group": "C2/c", "property": "Bader charges", "method": {"name": "r²SCAN, with Bader's analysis of the density", "program": "our DFT code", "known_error": "In our tests on over 100 crystals, our DFT code's and VASP's mean charges of an element differed by 0.01 e in the median, and by about 0.3 e at most, in perchlorates, where our DFT code's match a calculation with all the electrons."}, "notes": ["Sites are numbered by element in the order of the structure's list, and are given only where an element's atoms differ by 0.05 e or more.", "A Bader charge is not an oxidation state: in a salt it's usually smaller, and in an alloy it also counts how the atoms share the space.", "Our own script averages the atoms' charges, and gives any maximum of the density on a bond between two like atoms of a non-metal or metalloid to those atoms.", "The values leave out spin–orbit coupling.", "The remaining notes are on the crystal's structure and ground state.", "The gap in r²SCAN is typically 20 to 30% too narrow, by our tests."], "structure": {"cell": {"a": 15.444, "b": 8.208, "c": 10.583, "beta": 130.44}, "sites": [["Tl", "8f", 0.1642, 0.0604, 0.323], ["C", "8f", 0.0335, 0.2771, 0.9332], ["C", "8f", 0.0707, 0.3409, 0.6205], ["C", "8f", 0.1218, 0.4721, 0.7328], ["O", "8f", 0.0727, 0.1714, 0.4587], ["N", "8f", 0.1211, 0.2861, 0.562], ["N", "8f", 0.1198, 0.2229, 0.9822], ["N", "8f", 0.1616, 0.4173, 0.3225]], "relaxed_in": "r²SCAN", "starting_structure": "a measured one from the Crystallography Open Database"}, "values": {"mean_charges_e": {"Tl": 0.83, "C": 0.87, "O": -0.59, "N": -0.95}, "charges_of_unlike_sites_e": {"C1": 0.95, "C2": 0.71, "C3": 0.96, "N1": -0.28, "N2": -1.27, "N3": -1.3}, "mean_basin_volumes_Å3": {"Tl": 31.0, "C": 9.0, "O": 15.3, "N": 18.1}}, "ground_state": {"method": "r²SCAN", "program": "our DFT code", "energy_above_hull_meV_per_atom": 579, "magnetic_order": "none"}, "run_times": {"this_property": ["Our DFT code, r²SCAN single point with Bader charges (32 atoms, 96 k-points): 17 s on 16 vCPUs (AMD EPYC)."]}}